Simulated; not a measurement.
{"formula": "ZnV2O6", "space_group": "P-1", "property": "relaxed structure and formation energy", "method": {"name": "r²SCAN", "program": "dft", "known_error": "On oxides and halides in our tests, it missed measured formation enthalpies by 0.07 eV per atom and volumes by 1% on average. Its competing phases and elements may have used any of our builds. Put on one zero, their energies agreed within 0.13 meV per atom in nine of ten, but about one magnetic run in fifty ended in another state."}, "notes": ["A learned potential took the relaxation's first steps, and DFT finished it. No distortion of lower symmetry was looked for, except any that an order of spins or orbitals brings, so the crystal may be unstable against one.", "The hull is built from a list of measured and predicted phases of these elements, in the same method. Most of those were relaxed by a learned potential and then loosely by DFT, which in a few left the potential's cell as it was.", "In our tests the cohesive energies of 22 transition metals missed by 0.4 eV per atom on average, and a compound carries its elements' errors in proportion.", "A label such as Zn1 counts that element's sites, in the structure's order.", "The formation energy is relative to hcp Zn, bcc V and O₂ molecules.", "In our tests on thirteen oxides of pentavalent V, the gap in r²SCAN was from 13% narrower than the measured one to 30% wider, and more often wider."], "values": {"formation_energy_eV_per_atom": -2.325, "energy_above_hull_meV_per_atom": 10, "cohesive_energy_eV_per_atom": 5.42, "band_gap_eV": 2.46, "gap_is_direct": false, "least_direct_gap_eV": 2.6, "density_g_per_cm3": 4.36, "volume_Å3_per_atom": 11.14, "magnetic_order": "none", "dimensions_of_bonding": 3, "is_polar": false, "nearest_neighbours_Å": {"V–O": 1.6, "Zn–O": 2.01}, "neighbours": {"Zn1": "6 O (2 at 2.03, 2 at 2.04 and 2 at 2.05 Å) [ZnO₆ octahedron, angles 85 to 95°]", "Zn2": "6 O at 2.01 to 2.17 Å [ZnO₆ octahedron, angles 79 to 105°]", "V1": "4 O (1 at 1.66, 1 at 1.68 and 2 at 1.78 Å) [VO₄ tetrahedron, angles 105 to 114°]", "V2 and V3": "6 O (5 at 1.60 to 2.12 and 1 at 2.40 to 2.44 Å) [VO₆ octahedron, uneven bonds, angles 74 to 103°]", "O1, O2 and O3": "1 V at 1.68 to 1.71 Å and 2 Zn at 2.01 to 2.10 Å", "O4": "3 V (1 at 1.66, 1 at 2.40 and 1 at 2.44 Å)", "O5 and O6": "3 V at 1.78 to 2.12 Å", "O7 and O8": "1 V at 1.60 to 1.61 Å and 1 Zn at 2.03 to 2.17 Å (V–O–Zn 147 to 150°)", "O9": "2 V at 1.86 and 1.88 Å (120° apart) and 1 Zn at 2.13 Å"}, "shortest_distances_of_other_pairs_Å": {"Zn–Zn": 2.95, "V–V": 3.24, "Zn–V": 3.36}, "lowest_mixture_of_other_formulas": [{"formula": "Zn2V2O7", "space_group": "C2/c", "share_of_atoms": 0.611, "formation_energy_eV_per_atom": -2.244, "structure_is_from": "the Materials Project"}, {"formula": "V2O5", "space_group": "P4/n", "share_of_atoms": 0.389, "formation_energy_eV_per_atom": -2.478, "structure_is_from": "our own calculations"}], "energy_above_that_mixture_meV_per_atom": 10}, "measured": ["Measured on ZnV2O6 (C2/m): band gap 2.09 eV (powder, diffuse reflectance).", "Measured on ZnV2O6 (C2): density 4.38 g/cm³ (single crystal, X-ray density).", "Measured on ZnV2O6 (C2): density 4350 kg/m³, or 4.35 g/cm³.", "Measured on ZnV2O6 (C2/m): smallest direct gap 2.6 eV (powder, diffuse reflectance).", "Measured on V2ZnO6 (C2): volume 11.07 Å³/atom (diffraction)."], "structure": {"cell": {"a": 4.829, "b": 7.187, "c": 8.883, "alpha": 102.28, "beta": 90.15, "gamma": 93.1}, "sites": [["Zn", "1a", 0, 0, 0], ["Zn", "2i", 0.0208, 0.023, 0.6688], ["V", "2i", 0.1233, 0.5836, 0.7632], ["V", "2i", 0.4552, 0.7126, 0.1064], ["V", "2i", 0.4575, 0.7132, 0.471], ["O", "2i", 0.1074, 0.8222, 0.8003], ["O", "2i", 0.1687, 0.8431, 0.1407], ["O", "2i", 0.1714, 0.8452, 0.4821], ["O", "2i", 0.1936, 0.521, 0.2534], ["O", "2i", 0.3018, 0.5286, 0.9228], ["O", "2i", 0.301, 0.5264, 0.5856], ["O", "2i", 0.3459, 0.1666, 0.3936], ["O", "2i", 0.3493, 0.1651, 0.9878], ["O", "2i", 0.3722, 0.2205, 0.7013]], "relaxed_in": "r²SCAN", "before_relaxation": {"source": "a calculated one from the Open Quantum Materials Database", "space_group": "P-1", "cell": {"a": 4.786, "b": 7.153, "c": 8.834, "alpha": 102.08, "beta": 90.17, "gamma": 94.38}, "sites": [["Zn", "1a", 0, 0, 0], ["Zn", "2i", 0.0167, 0.0161, 0.668], ["V", "2i", 0.1138, 0.5787, 0.7625], ["V", "2i", 0.4462, 0.7095, 0.1073], ["V", "2i", 0.4503, 0.7102, 0.4678], ["O", "2i", 0.1172, 0.8216, 0.8007], ["O", "2i", 0.1528, 0.8386, 0.1391], ["O", "2i", 0.1562, 0.8377, 0.4791], ["O", "2i", 0.2231, 0.5201, 0.2527], ["O", "2i", 0.2865, 0.5187, 0.924], ["O", "2i", 0.287, 0.5173, 0.5815], ["O", "2i", 0.3564, 0.1635, 0.3875], ["O", "2i", 0.3621, 0.1645, 0.9959], ["O", "2i", 0.3733, 0.2071, 0.6999]]}}, "notes_on_the_results": {"notes": ["Through its 6 O, Zn1 shares edges with 2 Zn, and corners with 6 V. Through its 6 O, Zn2 shares edges with 2 Zn, and corners with 7 V. Through its 4 O, V1 shares corners with 2 Zn and 6 V (V–O–V 121 to 134°). Through their 6 O, V2 and V3 each share edges with 2 V, and corners with 4 Zn and 3 V (V–O–V 121 to 134°).", "The V₂O₅ in the mixture lies 12 meV per atom below a measured form, which is in space group Pmmn (COD 2020756).", "Another structure of this formula, one from the Materials Project in space group C2/m, lies 5 meV per atom below the crystal, which counts as a tie, and has nearly the same volume.", "No moments survive from a start with parallel spins.", "The band gap is indirect, from the zone-boundary point k = (0, 0.5, 0) to the zone-boundary point k = (0.5, 0, 0). The least direct gap lies at the zone-boundary point k = (0.5, −0.5, 0). Here k is in the reciprocal axes of the conventional cell."]}, "run_times": {"relaxation_and_ground_state": ["The learned potential PET-OMat, first guess at the structure, which DFT may not use (27 atoms): 11 s on 4 vCPUs (AMD EPYC).", "r²SCAN single point, 2 runs (27 atoms): 13 s (36 k-points, spin-polarised) and 18 s (160 k-points) on 16 vCPUs (AMD EPYC).", "r²SCAN relaxation (27 atoms, 36 k-points, 7 steps): 15 s on 16 vCPUs (AMD EPYC).", "r²SCAN single point with band energies, 3 runs (27 atoms, 36 k-points): from 10 s (bands at 54 k-points) to 18 s (bands at 30 k-points) on 16 vCPUs (AMD EPYC), summing to 45 s.", "Together these used 25 vCPU-minutes."]}}